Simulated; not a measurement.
{"fragment": "TiCl4", "formula": "TiCl4", "covered_by": "Cl*, 12 in the cell, or 8.8 a nm²", "face": "γ-TiAl(110)", "about": "Part of a network of reactions for the thermal atomic layer deposition of TiAl on itself. The slab was cut from the crystal at rev-vdW-DF2's lattice (a = 2.808, c = 4.064 Å), and is 8.4 Å thick, with its lowest 57% of atoms held and Al outermost. Its indices are those of the usual four-atom cell, whose a is √2 times that one. In rev-vdW-DF2 it had the lowest surface energy, by only 1 to 3%, of 8 endings of 5 low-index faces that aren't polar, each in its smallest cell, at chemical potentials midway between those of the film's equilibria with its two neighbouring solids. In rev-vdW-DF2's tests of this slab with Cl, CO and an adatom, a finer k-mesh than the energies' moved an energy of adsorption by up to 0.02 eV (1.3%), a wider cell (where the site was the same) by 0.02 eV (1.4%), and more held layers by 0.09 eV (6.0%), where the percentages are of those energies' mean size. The film is taken to be this form of the crystal, though it may grow in another, or be amorphous. The clean slab has no moment in rev-vdW-DF2, but r²SCAN+rVV10 has a magnetic state that is 5 meV an atom lower, which isn't used.", "method": "Plane-wave PAW DFT in our DFT code. rev-vdW-DF2 made the structures and vibrations, from starts that learned potentials proposed, and r²SCAN+rVV10, optB88-vdW and RPBE are single points on those structures. optB88-vdW is close kin to rev-vdW-DF2, so their agreement shows little. RPBE has no dispersion, so it binds large fragments too weakly, to the slab and to each other. A star marks what is adsorbed. Energies are electronic, with no zero-point energy unless they say so. PET-MAD ran with D3 dispersion. The slab is Al48Ti36, with its lowest 48 atoms held, in a cell of 1.37 nm² by 27.5 Å, with a dipole correction. Its k-mesh is 2×2 shifted for structures and 3×3 for energies, which are extrapolated from a Gaussian smearing of 0.2 eV. Each energy had a search for lower electronic states. rev-vdW-DF2's also tested for a magnet, and the other methods have spin only where it found one. In a bond or a structure the slab's atoms are marked (s) and the layer's (l), and z is from the slab's highest atom under the layer alone. Atoms count as bonded within 1.22 times the sum of their covalent radii plus 0.1 Å, and hollows of different stacking aren't told apart. Wavenumbers are with the slab held still, so by the reduced mass the stretch of a bond to one of its atoms is too low, by up to about half where that atom is much the lighter. The layer is held still too, so the stretch of a heavy atom's bond to one of its light atoms can be several times too low. The layer's copies are spectators, and whatever the equation names is added to them. Every structure has that same count, which stay whole on the slab but are arranged anew, and its energy is taken against the layer alone, as its own search arranged it, which needn't be the lowest way. What is added can squeeze the spectators into the rest of a small cell, which can cost more than on a wide face at this coverage. Only a metal atom that is added, bare or in a complex, may bond to spectators, and not if one of its ligands is their like. Any other bond to one counts as another species, and so as another step. Whether such a layer would form, or last at a process's temperature, isn't tested here.", "the_layer_alone_in_rev-vdW-DF2": {"copies_by_their_bonds": {"Cl to 2 Al": 4, "Cl to 1 Al": 4, "Cl to 1 Al and 2 Ti": 2, "Cl to 2 Al and 2 Ti": 2}, "it_rebuilds_the_face": "It moves atoms of the slab by up to about 1.4 Å."}, "known_errors": ["Against 9 binding energies of H, O and small molecules on Ru, Rh and Ir, derived from measurements, the mean absolute error was 0.33 eV (29% of the mean size) in rev-vdW-DF2, 0.49 (43%) in r²SCAN+rVV10, 0.33 (29%) in optB88-vdW and 0.29 (25%) in RPBE. In rev-vdW-DF2, all of them were too strong. RPBE's error is mostly that of NH₃ and two alkanes, which it binds too weakly or not at all. In rev-vdW-DF2, 7 differences between them of over 0.2 eV (0.61 on average) were 25% off, and 100% had the right sign. So rev-vdW-DF2 missed our pass mark (0.2 eV and 25%, with differences under 50% off and 85% right in sign). Trends between faces are barely tested. No measured case had a halogen, a precursor or a large ligand, or was on Mo or a compound.", "In all 26 whole reactions that were checked against tabulated enthalpies (of metal halides, carbonyls and RuO₄), all four methods put the way from the gaseous precursor to the film too far uphill, by a mean 1.6 to 1.9 eV a molecule (47% to 57% of the mean size). Their spread doesn't show this error, and how it's shared among the steps is unknown.", "That check is of clean faces. Among spectators only two values were checked, water's binding among O on Ru and CO's barrier to burning among O on Rh (with 0.44 of a layer, against the measured 0.5), and the mean absolute error was 0.18 eV (20% of the mean size) in rev-vdW-DF2, 0.33 (37%) in r²SCAN+rVV10, 0.18 (21%) in optB88-vdW and 0.27 (30%) in RPBE. These are too few for a pass.", "A lower arrangement may exist. A fragment that is no step's reactant has seldom had such a start.", "Of 161 random states and tops on covered faces, a search twice as long from another seed found one lower by over 0.1 eV for 29 (18%), by 1.12 eV at most, and only a higher one for 25. It found one for 1 of the 2 that had none.", "In 14 random cases with no spin in the narrower cells, VASP's r²SCAN+rVV10 gave the saddles' heights over their two ends within 0.008 eV of this program's on average (1.0% of their mean size), and 0.04 eV at worst."], "search": "The learned potential PET-MAD relaxed 112 starts, and then 80 changes to the lowest. The starts brought the free molecule down onto the layer or into a hole in it, or took its poses from the clean face, so a lower form may lie behind a barrier. Some were set aside, as one of the slab's atoms left its site (37 starts); it bonded to a spectator (11 starts). Another learned potential relaxed the lowest again. DFT relaxed 7 of the proposed structures.", "reaction": "TiCl4(g) → TiCl4*", "its_energy_eV": {"covered": {"rev-vdW-DF2": -0.55, "r²SCAN+rVV10": -0.68, "optB88-vdW": -0.7, "RPBE": 0.8, "range": "1.50 eV, 220% of their mean size (0.15 eV without RPBE)", "signs": "differ, but only by RPBE's"}, "clean": {"rev-vdW-DF2": -2.45, "r²SCAN+rVV10": -2.63, "optB88-vdW": -2.5, "RPBE": -1.27}}, "rise_from_the_clean_face_eV": {"rev-vdW-DF2": 1.89, "r²SCAN+rVV10": 1.95, "optB88-vdW": 1.8, "RPBE": 2.07, "range": "0.27 eV, 14% of their mean size (0.15 eV without RPBE)", "signs": "agree"}, "in_rev-vdW-DF2": {"bonded": "Cl to 1 Al (×2)", "bonded_on_the_clean_face": "Ti to 4 Al and 1 Ti; Cl to 1 Al (×4)", "bonds_to_the_slab_Å": {"Cl2–Al(s)": [2.81], "Cl3–Al(s)": [2.53]}, "own_bonds_Å": {"Ti1–Cl2": 2.27, "Ti1–Cl3": 2.29, "Ti1–Cl4": 2.19, "Ti1–Cl5": 2.18}, "bader_charge_e": -0.57, "bader_charges_e": {"Ti1": 1.8, "Cl2": -0.65, "Cl3": -0.7, "Cl4": -0.51, "Cl5": -0.5}, "work_function_eV": {"the_layer_alone": 5.56, "with_it": 5.17}, "moment_of_the_cell_μB": 0.53, "wavenumbers_cm-1": "28 31 40 55 63 87 100 104 116 128 147 288 357 446 487", "to_the_nearest_spectators_Å": ["Cl2–Cl(l) 3.17", "Cl3–Cl(l) 3.35", "Cl2–Cl(l) 3.35"], "structure_Å": "Ti1 0.00 0.00 3.44; Cl2 0.23 1.77 2.03; Cl3 -0.07 -1.50 1.71; Cl4 1.77 -0.28 4.70; Cl5 -1.90 -0.04 4.52; Al(s) -0.13 1.93 -0.75; Al(s) 0.22 -0.86 -0.73; Cl(l) -0.78 4.74 1.54; Cl(l) -1.97 -3.55 -0.13; Cl(l) 3.15 3.31 1.44"}, "notes": ["TiCl4* is bound differently on the clean face (Ti to 4 Al and 1 Ti; Cl to 1 Al (×4)), so the two faces' values are of unlike states."], "doubts": ["Some of these results are doubtful; see the notes after them."], "notes_on_the_results": {"doubts": ["TiCl4*, with the layer, moves an atom of the slab by about 1.93 Å, so it doesn't simply lie on the face as that was cut.", "TiCl4* has a moment, but r²SCAN+rVV10 would make the whole slab a magnet. So that method ran without spin, and its energy includes rev-vdW-DF2's change with spin, of -0.05 eV.", "The layer itself may not last. In rev-vdW-DF2 a structure of it in which one of the slab's atoms left its site lay 0.17 eV lower, and was set aside."]}, "run_times": ["a search for a fragment's layers with the learned potential PET-MAD (108 atoms): 5,760 s on 16 vCPUs (AMD EPYC).", "anneals by molecular dynamics, and relaxations with a learned potential, and not DFT (96 atoms): 136 s on one shared H100.", "relaxations with a learned potential, and not DFT, 2 runs (96 to 101 atoms): 1 to 2 s each on one shared H100.", "rev-vdW-DF2 relaxation of a slab in our DFT code, 12 runs (96 to 101 atoms): 102 to 834 s each on 16 vCPUs (AMD EPYC, Intel Xeon).", "rev-vdW-DF2 single point on a slab in our DFT code, with a search for lower electronic states, 5 runs (96 to 101 atoms): 36 to 543 s each on 16 vCPUs (AMD EPYC, Intel Xeon).", "a search for a fragment's poses with the learned potential PET-MAD (89 atoms): 2,151 s on 16 vCPUs (Intel Xeon).", "a search for a fragment's poses among spectators with the learned potential PET-MAD (101 atoms): 1,402 s on 16 vCPUs (AMD EPYC).", "r²SCAN+rVV10 single point on a slab in our DFT code, with a search for lower electronic states, 2 runs (96 to 101 atoms): 297 to 523 s each on 16 vCPUs (AMD EPYC, Intel Xeon).", "optB88-vdW single point on a slab in our DFT code, with a search for lower electronic states (96 atoms): 58 s on 16 vCPUs (AMD EPYC).", "RPBE single point on a slab in our DFT code, with a search for lower electronic states (96 atoms): 54 s on 16 vCPUs (AMD EPYC).", "rev-vdW-DF2 single point on a slab in our DFT code, with a search for lower electronic states (101 atoms): 199 s on 32 vCPUs (AMD EPYC).", "rev-vdW-DF2 force constants of an adsorbate by finite differences in our DFT code (101 atoms): 915 s on 16 vCPUs (AMD EPYC).", "optB88-vdW single point on a slab in our DFT code, with a search for lower electronic states (101 atoms): 266 s on 32 vCPUs (AMD EPYC).", "RPBE single point on a slab in our DFT code, with a search for lower electronic states (101 atoms): 544 s on 32 vCPUs (Intel Xeon)."]}